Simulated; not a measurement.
{"formula": "ZrF4", "space_group": "P-1", "property": "effective masses", "method": {"name": "r²SCAN without spin–orbit coupling or phonons, as the bare bands' conductivity masses, averaged over each edge's carriers at 300 K", "program": "The DFT code and BoltzTraP2 26.3.1", "known_error": "We have no test on bands as narrow as its holes', whose masses depend strongly on the functional, and whose real carriers often hop as small polarons, while in our tests the electrons' masses of 12 semiconductors were 8% off HSE06's."}, "notes": ["A carrier's mass is the harmonic mean over directions.", "The distance to the next band is the least at one k-point, among the states within 0.1 eV of the edge.", "Coordinates of k are in the reciprocal axes of the conventional cell.", "The remaining notes are on the crystal's structure and ground state.", "The gap of a halide in r²SCAN is typically 25 to 35% too narrow, by our tests."], "structure": {"cell": {"a": 4.914, "b": 5.411, "c": 5.541, "alpha": 63.64, "beta": 70.2, "gamma": 83.46}, "sites": [["Zr", "2i", 0.2415, 0.2388, 0.0737], ["F", "1a", 0, 0, 0], ["F", "1b", 0, 0, 0.5], ["F", "2i", 0.0266, 0.4922, 0.7813], ["F", "2i", 0.4323, 0.8235, 0.235], ["F", "2i", 0.469, 0.672, 0.7853]], "relaxed_in": "r²SCAN", "starting_structure": "a calculated one from the Alexandria database"}, "values": {"electron_mass_mₑ": 2.0, "electron_masses_by_direction_mₑ": {"at 18° from [111]": 1.6, "at 18° from the normal to the ab plane": 1.9, "at 20° from the normal to the bc plane": 3.2}, "electron_density_of_states_mass_mₑ": 1.9, "effective_density_of_conduction_states_at_300_K_per_cm3": 6.8e+19, "conduction_bottom_at": "zone-boundary point k = (0.5, 0, 0)", "distance_to_the_next_conduction_band_eV": 0.57, "hole_mass_mₑ": 3.4, "hole_masses_by_direction_mₑ": {"at 4° from the normal to the ac plane": 1.3, "at 3° from c": 13, "at 3° from the normal to the bc plane": 44}, "hole_density_of_states_mass_mₑ": 9.3, "effective_density_of_valence_states_at_300_K_per_cm3": 7.1e+20, "valence_top_at": "zone-boundary point k = (0, 0.5, 0)", "distance_to_the_next_valence_band_eV": 0.15}, "ground_state": {"method": "r²SCAN", "program": "dft", "energy_above_hull_meV_per_atom": 45, "magnetic_order": "none"}, "notes_on_the_results": {"notes": ["The remaining notes are on the crystal's structure and ground state.", "The crystal lies 45 meV per atom above another structure of this formula, a measured one (COD 2019609) in space group P2_1/c."]}, "run_times": {"this_property": ["r²SCAN single point with band energies, 5 runs (10 atoms, 80 k-points): from 6 s (bands at 274 k-points) to 14 s (bands at 320 k-points) on 16 vCPUs, summing to 49 s.", "BoltzTraP2, band interpolation and Boltzmann transport (10 atoms, 5 bands, 748 irreducible k-points): 22 s on 4 vCPUs (Intel Xeon).", "Together these used 15 vCPU-minutes."]}}